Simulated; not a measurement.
{"formula": "Sr2ZnOsO6", "space_group": "I4/m", "property": "magnetic ground state among collinear orders", "method": {"name": "r²SCAN", "program": "dft", "known_error": "On oxides and halides that come out as metals without a U in our tests, it told rightly whether a magnet has a net moment or is an antiferromagnet in 25 of 44, and gave moments to 32 of 38 that have no magnetic order. Its competing phases and elements may have used any of our builds. Put on one zero, their energies agreed within 0.13 meV per atom in nine of ten, but about one magnetic run in fifty ended in another state."}, "notes": ["The moments are spins alone, and a site's is that within a sphere whose radius is about 0.4 of its atom's shortest bond. That holds only a third to three quarters of a 4d or 5d ion's spin.", "A label such as O1 counts that element's sites, in the structure's order.", "The values with spin–orbit coupling rest on a further run, with no atom moved and the spins started along c. All the others leave it out.", "The polarisation is averaged over about 0.1 eV.", "Without a U, r²SCAN can turn an insulating oxide or halide with moments into a metal.", "The magnetic orders were compared without spin–orbit coupling, which is strong on Os, and can change which is lowest.", "r²SCAN can give a metal moments that are too large, or that the real one lacks, and can choose the wrong order."], "caution": "Some of these results are doubtful; see the notes after them.", "values": {"magnetic_order": "ferromagnetic", "kind_of_order_is_decided_in_this_method": true, "net_moment_μB_per_formula_unit": 2.0, "magnetisation_T": 0.19, "site_moments_μB": {"Os": 0.9, "O1": 0.08, "O2": 0.07}, "spin_polarisation_at_fermi_level_percent": 100, "whole_band_gap_of_the_insulating_spin_eV": 2.15, "with_spin_orbit": {"sizes_of_spin_moments_μB": {"Os": 0.86}, "net_spin_moment_μB_per_formula_unit": 1.91}, "without_it_on_the_same_k_points": {"sizes_of_spin_moments_μB": {"Os": 0.9}, "net_spin_moment_μB_per_formula_unit": 2.0}, "list_of_orders": [{"order": "parallel spins", "energy_meV_per_magnetic_atom": 0}, {"order": "spins opposed in 1/4 of the Os–Os pairs at 5.54 Å and 1/4 at 5.61 Å", "energy_meV_per_magnetic_atom": 17.2}, {"order": "spins opposed in half of the Os–Os pairs at 5.54 Å and half at 5.61 Å", "energy_meV_per_magnetic_atom": 42}, {"order": "spins opposed in all of the Os–Os pairs at 5.54 Å and half at 5.61 Å", "energy_meV_per_magnetic_atom": 47}]}, "structure": {"cell": {"a": 5.544, "c": 8.029}, "sites": [["Sr", "4d", 0, 0.5, 0.25], ["Zn", "2a", 0, 0, 0], ["Os", "2b", 0, 0, 0.5], ["O", "4e", 0, 0, 0.2598], ["O", "8h", 0.2193, 0.299, 0]], "relaxed_in": "r²SCAN", "starting_structure": "a calculated one, made by putting other elements into a structure from the Materials Project or the Crystallography Open Database and relaxing it with the learned potential PET-OMat"}, "ground_state": {"method": "r²SCAN", "program": "dft", "energy_above_hull_meV_per_atom": 0}, "notes_on_the_results": {"notes": ["By their coarse meshes of k-points, the list's energies can be several meV off.", "This is the lowest state found from eight collinear starts. The list's distances and energies, per Os, are from rougher runs with fewer k-points, on the structure relaxed from parallel spins. With the two compared states relaxed and with the full k-points, the best other state of short period (spins opposed in all of the pairs at 5.54 Å and half at 5.61 Å) lies 29 meV per Os higher. An order that turns over less often, as with two layers up and two down, or unevenly, as with one spin in four, lies closer to parallel spins, at +17.2 meV per Os in the rougher runs, but isn't counted as the best other state. The list leaves out further states, from +61 up.", "The Os ions lie on a symmetry axis and, by a rough count from the net moment, may have their d level partly filled. Uniform strains that split it led to no clearly lower state, but no run started from a Jahn–Teller distortion that alternates from ion to ion. So r²SCAN could have missed a gap that needs such a distortion, or an order of the orbitals or charges.", "It is a half-metal, with its gap in the minority spin."]}}